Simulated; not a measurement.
{"formula": "K3LaCe2Se6", "space_group": "C2/m", "property": "altermagnetism and spin splitting", "method": {"name": "r²SCAN+rVV10", "program": "dft", "known_error": "Its classing of a given order agreed with a second analysis for all 137 antiferromagnets in our tests, so it is as sure as the calculated order and structure."}, "notes": ["These values belong to the calculated collinear order, which may well not be the real one, and another order would have others.", "The remaining notes are on the crystal's structure and ground state.", "r²SCAN leaves the 4f electron of trivalent Ce at the Fermi level, which can make an insulator a metal. A partly filled 4f shell has several states in r²SCAN, and a calculation can end in one that is up to 0.1 eV per atom above the lowest.", "r²SCAN+rVV10 can choose the wrong magnetic order, or give one to a crystal that really has none."], "caution": "The crystal's structure or ground state is in some doubt; see the notes after the results.", "structure": {"cell": {"a": 7.592, "b": 13.15, "c": 7.953, "beta": 108.56}, "sites": [["K", "2a", 0, 0, 0], ["K", "4g", 0, 0.3335, 0], ["La", "2d", 0, 0.5, 0.5], ["Ce", "4h", 0, 0.1666, 0.5], ["Se", "4i", 0.2357, 0, 0.7145], ["Se", "8j", 0.2394, 0.332, 0.7144]], "relaxed_in": "r²SCAN+rVV10", "starting_structure": "a calculated one from the Alexandria database"}, "values": {"is_altermagnet": false, "largest_spin_moment_within_a_sphere_μB": 1.01}, "ground_state": {"method": "r²SCAN+rVV10", "program": "dft", "energy_above_hull_meV_per_atom": 0, "magnetic_order": "antiferromagnetic", "kind_of_order_is_decided_in_this_method": false}, "notes_on_the_results": {"notes": ["In the calculated order, spins are opposed in all of the Ce–Ce pairs at 4.38 Å. The real crystal's pattern can be another.", "It isn't an altermagnet, since an inversion takes one spin's atoms to the other's, which makes the two spins' bands the same at every k-point. None of the orders that were searched is one.", "The remaining notes are on the crystal's structure and ground state.", "The magnetic order is undecided, since the lowest states are too close to rank with confidence.", "The gap depends on the order: in r²SCAN+rVV10 and on the same k-points, another state, with a net moment of 2.0 μB per formula unit, has a gap that is 0.11 eV narrower.", "Beside the open 4f shell of trivalent Ce, the gap in r²SCAN+rVV10 usually opens at the 4f levels, and one of this size was typically a third of HSE06's in our tests."]}}